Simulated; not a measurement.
{"formula": "Nd3TiSb5", "space_group": "P6_3/mcm", "property": "relaxed structure and formation energy", "method": {"name": "r²SCAN+rVV10", "program": "our DFT code"}, "notes": ["A learned potential took the relaxation's first steps, and DFT finished it. No distortion of lower symmetry was looked for, except any that an order of spins or orbitals brings, so the crystal may be unstable against one.", "The values with spin–orbit coupling rest on a further run, with no atom moved. All the others leave it out. The coupling's change in the states at the Fermi level is from a coarse mesh of k-points, which in our tests left it up to 0.06 per eV per atom off.", "The hull is built from a list of measured and predicted phases of these elements, in the same method. Most of those were relaxed by a learned potential and then loosely by DFT, which in a few left the potential's cell as it was.", "The states at the Fermi level are averaged over about 0.1 eV.", "A label such as Sb1 counts that element's sites, in the structure's order.", "Our list of phases has no other structure of this formula, so none was compared.", "Nd is calculated as trivalent, with its 4f electrons held in the core, so their moment and levels are left out. Its PAW file is pslibrary's, regenerated with an added f projector that was set by agreement with VASP.", "Holding 4f in the core leaves false steps in formation energy from one lanthanide to the next. The energy above the hull mostly cancels these steps. A frozen 4f shell overstates the lanthanides' contraction.", "Its values with spin–orbit coupling are our DFT code's without it, plus the changes that VASP finds in r²SCAN, since our DFT code can't add it with our PAW files that hold 4f electrons in the core."], "structure": {"cell": {"a": 9.427, "c": 6.205}, "sites": [["Nd", "6g", 0.3819, 0, 0.25], ["Ti", "2b", 0, 0, 0], ["Sb", "4d", "1/3", "2/3", 0], ["Sb", "6g", 0.7472, 0, 0.25]], "relaxed_in": "r²SCAN+rVV10", "before_relaxation": {"source": "a measured one from the Crystallography Open Database", "space_group": "P6_3/mcm", "cell": {"a": 9.352, "c": 6.198}, "sites": [["Nd", "6g", 0.3824, 0, 0.25], ["Ti", "2b", 0, 0, 0], ["Sb", "4d", "1/3", "2/3", 0], ["Sb", "6g", 0.7446, 0, 0.25]]}}, "values": {"formation_energy_eV_per_atom": -1.084, "energy_above_hull_meV_per_atom": 30, "band_gap_eV": 0.0, "states_at_fermi_level_per_eV_per_atom": 0.35, "unenhanced_sommerfeld_coefficient_mJ_per_K2_per_mol_of_atoms": 0.83, "density_g_per_cm3": 7.58, "volume_Å3_per_atom": 26.53, "magnetic_order_without_4f_moments": "none", "formation_energy_with_spin_orbit_eV_per_atom": -1.087, "band_gap_with_spin_orbit_eV": 0.0, "states_at_fermi_level_with_spin_orbit_per_eV_per_atom": 0.35, "dimensions_of_bonding": 3, "is_polar": false, "nearest_neighbours_Å": {"Ti–Sb": 2.84, "Sb–Sb": 3.1, "Nd–Sb": 3.17}, "neighbours": {"Nd": "9 Sb at 3.17 to 3.44 Å and 2 Nd at 3.82 Å", "Ti": "6 Sb at 2.84 Å and 2 Ti at 3.10 Å", "Sb1": "2 Sb at 3.10 Å and 6 Nd at 3.32 Å", "Sb2": "2 Ti at 2.84 Å (66° apart) and 5 Nd (2 at 3.17, 2 at 3.33 and 1 at 3.44 Å)"}, "shortest_distances_of_other_pairs_Å": {"Nd–Ti": 3.92}, "lowest_mixture_of_other_formulas": [{"formula": "NdSb", "space_group": "Fm-3m", "share_of_atoms": 0.667, "formation_energy_eV_per_atom": -1.447, "structure_is_from": "the Materials Project"}, {"formula": "TiSb2", "space_group": "I4/mcm", "share_of_atoms": 0.333, "formation_energy_eV_per_atom": -0.451, "structure_is_from": "the Materials Project"}], "energy_above_that_mixture_meV_per_atom": 30}, "measured": ["Measured at 295 K: a = 9.352 Å and c = 6.198 Å (Moore et al., Chemistry of Materials, 2002; COD 4000206). The relaxed volume is 1.7% larger. In the measured cell, the relaxed fractional coordinates put every atom within 0.03 Å of its measured place.", "The measured magnetic order of its Nd atoms is antiferromagnetic, with k = (0, 0, 0), by neutron diffraction, on a powder, at low temperature (Ritter et al., Journal of Physics Condensed Matter, 2021). The calculation holds the 4f electrons of Nd in the core, and so leaves out their moments.", "The measured ordered moment of its Nd atoms is 2.14 μB, by neutron diffraction, on a powder (Ritter et al., Journal of Physics Condensed Matter, 2021). The calculation holds the 4f electrons of Nd in the core, and so leaves out their moments.", "The measured Néel temperature of its Nd atoms is 5.2 K, by magnetisation and neutron diffraction, on a powder (Ritter et al., Journal of Physics Condensed Matter, 2021). The calculation holds the 4f electrons of Nd in the core, and so leaves out their moments.", "A real order can be non-collinear, or repeat over a longer distance than any of the few arrangements that are calculated.", "Measured: volume 26.08 Å³/atom (295 K, diffraction)."], "notes_on_the_results": {"notes": ["The formation energy is relative to double hcp Nd, ω-Ti (lower in r²SCAN+rVV10 than its usual form) and rhombohedral Sb.", "The relaxed crystal is itself among the listed phases, one from the Materials Project, and the Materials Project or the COD lists a sample in its space group.", "No lower state came from starting with parallel or opposed spins."], "on_the_method": {"known_error": "On compounds with a large volume per atom in our tests, it missed measured formation enthalpies by 0.06 eV per atom and volumes by 1.7% on average. Its competing phases and elements may have used any of our builds. Put on one zero, their energies agreed within 0.13 meV per atom in nine of ten, but about one magnetic run in fifty ended in another state."}}, "run_times": {"relaxation_and_ground_state": ["The learned potential PET-OMat, first guess at the structure, which DFT may not use (18 atoms): 7 s on 4 vCPUs (AMD EPYC).", "Our DFT code, r²SCAN+rVV10 single point, 2 runs (18 atoms): 17 s (96 k-points, light settings) and 37 s (36 k-points, spin-polarised) on 4 vCPUs (AMD EPYC).", "Our DFT code, r²SCAN+rVV10 single point, 7 runs: from 12 s (18 atoms, 96 k-points, spin-polarised, light settings) to 40 s (36 atoms, 48 k-points, spin-polarised, light settings) on 16 vCPUs (AMD EPYC), summing to 2.4 min.", "Our DFT code, r²SCAN+rVV10 relaxation, 2 runs (18 atoms): 17 s (96 k-points, 5 steps) and 23 s (216 k-points, 4 steps) on 16 vCPUs (AMD EPYC).", "Our DFT code, r²SCAN+rVV10 single point with band energies (18 atoms, 175 k-points, bands at 72 k-points): 23 s on 16 vCPUs (AMD EPYC)."]}}